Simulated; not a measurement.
{"material": "amorphous Si₄₅Y₃₅B₂₀ oxynitride with 50% N", "nominal_atomic_percent": {"B": 8.4, "N": 28.99, "O": 28.99, "Si": 18.91, "Y": 14.71}, "how_its_cells_were_made": "The learned potential PET-MAD-S 1.6 cooled 6 melts of about 100 atoms (starting temperature 3900 to 4400 K) at 110 to 120 K/ps, with its pressure corrected to DFT's, to 45% of their starting temperature, and then to 300 K in a few ps. VASP, in r²SCAN+rVV10 without spin, then relaxed each glass's atoms and volume at 0 K. Springs kept the hot anions from pairing. So fast a quench leaves more disorder than a real glass has, and the composition may really crystallise or unmix.", "caution": "Some of these results are doubtful; see the notes after them.", "cell": "Number 2 of 6. One cell's values scatter about the glass's.", "atoms_in_the_cell": {"B": 9, "N": 29, "O": 29, "Si": 19, "Y": 14}, "structure": {"method": "A learned potential's quench, last relaxed in r²SCAN+rVV10 by our DFT code.", "cubic_cell_side_angstrom": 10.62, "positions_angstrom": {"B": [[0.21, 2.83, 7.91], [1.39, 2.4, 4.79], [1.43, 3.42, 1.65], [10.05, 0.4, 7.64], [8.74, 9.77, 8.77], [7.78, 5.63, 9.61], [2.61, 5.48, 1.69], [5.9, 9.13, 2.48], [8.61, 4.18, 7.8]], "N": [[3.34, 6.41, 2.49], [4.73, 10.25, 5.1], [7.7, 8.97, 9.32], [3.39, 5.56, 9.44], [0.74, 6.83, 4.16], [3.66, 1.39, 1.99], [5.21, 8.21, 3.45], [10.49, 9.26, 3.74], [3.75, 10.43, 10.04], [10.18, 9.78, 1.03], [7.23, 0.54, 5.77], [6.33, 5.54, 9.81], [1.45, 5.86, 0.82], [5.96, 5.4, 3.81], [10.2, 9.6, 8.56], [9.05, 7.97, 5.3], [4.88, 7.97, 9.08], [0.89, 8.58, 6.4], [7.74, 4.66, 1.68], [2.71, 9.59, 3.17], [7.29, 9.39, 2.73], [2.7, 4.06, 2.05], [10.18, 0.21, 6.14], [2.34, 1.47, 4.56], [5.18, 1.75, 10.32], [8.54, 0.53, 8.28], [0.47, 1.4, 8.1], [9.57, 3.33, 7.26], [0.54, 3.35, 5.09]], "O": [[0.33, 3.78, 2.35], [5.21, 9.79, 1.49], [7.87, 3.71, 4.47], [1.49, 2.75, 0.45], [1.18, 3.74, 8.25], [6.47, 8.17, 7.02], [8.4, 4.41, 9.18], [5.17, 4.14, 1.22], [0.95, 0.89, 2.39], [8.82, 5.9, 3.94], [7.48, 0.81, 0.92], [7.95, 5.09, 6.99], [1.63, 5.96, 6.32], [9.03, 0.85, 3.1], [6.38, 1.26, 3.32], [9.74, 7.25, 2.12], [5.89, 6.72, 1.49], [2.37, 9.18, 8.32], [8.63, 6.44, 10.22], [4.97, 5.5, 7.45], [3.61, 1.66, 7.92], [9.5, 2.58, 0.05], [2.63, 7.99, 10.6], [3.63, 4.32, 5.11], [5.8, 10.57, 8.18], [5.28, 2.4, 5.23], [6.64, 2.41, 7.8], [0.96, 7.06, 8.9], [3.22, 7.87, 5.21]], "Si": [[4.93, 6.18, 8.94], [10.18, 9.28, 5.45], [9.75, 7.44, 3.76], [7.11, 0.92, 7.4], [4.53, 0.52, 0.83], [5.0, 6.59, 2.9], [3.49, 8.87, 9.53], [2.08, 6.5, 10.03], [7.53, 0.45, 2.45], [6.29, 8.8, 8.46], [4.58, 0.91, 8.97], [7.6, 4.92, 3.37], [3.9, 9.07, 4.23], [1.69, 7.38, 5.5], [0.82, 8.51, 8.13], [6.31, 5.24, 0.92], [10.29, 10.45, 2.56], [2.49, 0.63, 3.01], [5.79, 0.91, 4.91]], "Y": [[4.59, 3.19, 3.23], [9.85, 5.33, 5.85], [9.85, 4.68, 0.67], [1.39, 8.03, 2.09], [2.09, 0.41, 6.69], [0.24, 1.01, 10.42], [3.54, 3.38, 10.6], [1.88, 4.89, 4.0], [6.92, 8.75, 5.1], [2.9, 4.47, 7.21], [7.49, 2.31, 10.03], [6.06, 4.33, 5.96], [8.42, 8.42, 0.79], [9.15, 2.0, 5.14]]}}, "density": {"method": "The volume that VASP's r²SCAN+rVV10 gave after the learned potential's quench.", "known_error": "It was 4% from the measured density (root mean square) in 45 oxide glasses and dense films.", "g_per_cm3": 3.81}, "thermal_conductivity": {"method": "Calculated by the harmonic theory of Allen and Feldman, in r²SCAN+rVV10 without spin, by our plane-wave PAW DFT code. That relaxed the cell's atoms again at its volume, to 0.003 eV/Å, and found its force constants by perturbation theory, at 500 eV and Γ. They were interpolated to 4×4×4 wavevectors, with the long-ranged forces of the Born charges. A mode's diffusivity sums its couplings to the others by the heat flux, and we gave that sum's delta function a Gaussian's standard deviation of 1.5 meV, which is four spacings of the lower half of the modes. The modes have Bose–Einstein statistics, and the structure is frozen at every temperature. Anharmonicity, the long free paths of sound waves, any electrons' heat and a film's interfaces are left out.", "known_error": "It usually reads low, and it failed its check on films. For about 55 bulk oxide glasses at room temperature, it gave a median 0.8 of the measured value, and 0.65 to 1.1 for eight in ten. About a quarter of those were measured as diffusivities, which we multiplied by our own heat capacities. For 19 oxide and nitride films the median was 0.8 too, but that range was 0.5 to 1.6, and it predicted the changes between one laboratory's films no better than assuming none. In–Zn and In–Ga–Zn oxides read 0.45 to 0.75, and no oxide of Hf or Zr could be checked. Other temperatures are nearly unchecked, and the cold values can be much lower still, as Si₃N₄'s was at 100 K.", "at_300_k_w_per_m_k": 0.815, "along_x_y_and_z_at_300_k_w_per_m_k": [0.947, 0.718, 0.781], "by_temperature_w_per_m_k": {"100 K": 0.392, "150 K": 0.552, "200 K": 0.667, "250 K": 0.752, "300 K": 0.815, "400 K": 0.901, "500 K": 0.953, "600 K": 0.986}}, "dielectric_response": {"method": "Perturbation theory in r²SCAN+rVV10 by our DFT code, on a shifted 2×2×2 mesh, with the ions' part from the harmonic modes at Γ. One soft mode can dominate that part in a cell.", "known_error": "These weren't themselves checked against measurements. In 356 oxide cells both constants were a median 2% above those of a method in VASP, whose static constant erred by about 25% against measured oxides. That one was 1.6 to 1.8 times too high for five of nine films with much La or Zr, and only 0.4 to 0.6 of the four highest measured constants, those of Nb₂O₅, SrTa₂O₆, LaLuO₃ and a bismuth borate.", "electronic_dielectric_constant": 3.88, "static_dielectric_constant": 13.4, "mean_born_charges_e": {"B": 1.96, "N": -2.42, "O": -2.12, "Si": 3.24, "Y": 3.73}}, "notes_on_the_results": {"caution": ["In this cell, as last relaxed in r²SCAN+rVV10 by our DFT code, boron has only two neighbours within 2 Å at 1 of 9 sites. The learned potential's fast quench often leaves such atoms, which a real glass needn't have. In r²SCAN+rVV10, cells with them typically have a harmonic mode at 1,800 to 2,100 cm⁻¹, which cells without them lack."]}, "run_times": ["r²SCAN+rVV10 relaxation, perturbation theory with a field and Allen–Feldman sums in our DFT code (100 atoms): 424 s on 16 vCPUs (AMD EPYC)."]}